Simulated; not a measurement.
{"formula": "Ba3Ni", "space_group": "Cmmm", "property": "one free layer's structure and bands, and the energy to peel it off the crystal", "method": {"name": "r²SCAN+rVV10", "program": "dft", "known_error": "In our tests its exfoliation energies lay within the wide scatter of measurements for three crystals and 35% under the one measurement for a fourth, and of gapless layers only graphene has been compared, whose work function it put 0.3 eV too low."}, "notes": ["Those differ slightly, which adds to the error of any difference between the runs, and can by itself fail a check.", "The layer's values leave out spin–orbit coupling.", "The layer was relaxed with about 14 Å of vacuum between its images, keeping its symmetry, and wasn't tested for distortions or unstable vibrations. Its cell is converged to about 0.3% by its stress, with any steps made between relaxations in fixed cells.", "The space group and the ground state are the bulk crystal's, as are the sizes of the errors in the later notes, though their warnings about the method hold for the layer too."], "caution": "Some of these results are doubtful; see the notes after them.", "values": {"exfoliation_energy_meV_per_Å2": 31.8, "exfoliation_energy_meV_per_atom": 221, "exfoliation_energy_from_a_better_stacking_meV_per_Å2": 36.6, "layer_band_gap_eV": 0.0, "layer_states_at_fermi_level_per_eV_per_atom": 0.91, "layer_work_function_eV": 2.37, "layer_magnetic_order": "none", "layer_thickness_between_outermost_nuclei_Å": 4.18, "layer_strain_when_freed_percent": {"least": -6.0, "greatest": 3.8}, "layer_spacing_in_the_crystal_Å": 6.84, "shortest_contact_between_layers_Å": 4.18}, "structure": {"free_layer": {"layer_group_in_its_standard_setting": "pmmm", "cell": {"a": 4.552, "b": 5.966, "gamma": 90.0}, "columns": ["element", "x", "y", "height_Å"], "atoms": [["Ba", 0.5, 0.5, -2.091], ["Ba", 0.0, 0.0, 0.0], ["Ba", 0.5, 0.5, 2.091], ["Ni", 0.0, 0.5, 0.0]], "relaxed_in": "r²SCAN+rVV10"}, "bulk_crystal": {"cell": {"a": 6.345, "b": 13.676, "c": 4.384}, "sites": [["Ba", "2a", 0, 0, 0], ["Ba", "4j", 0, 0.3496, 0.5], ["Ni", "2b", 0.5, 0, 0]], "relaxed_in": "r²SCAN+rVV10", "starting_structure": "a calculated one from the Alexandria database"}}, "ground_state": {"method": "r²SCAN+rVV10", "program": "dft", "energy_above_hull_meV_per_atom": 100, "magnetic_order": "none"}, "notes_on_the_results": {"notes": ["By an estimate from runs of rigid layers, the crystal would gain 4.8 meV/Å² by sliding its layers to another stacking.", "The shortest contact between the crystal's layers is Ba–Ba, which may be partly a chemical bond, unlike those in the van der Waals crystals of our tests."]}, "run_times": {"this_property": ["r²SCAN+rVV10 single point, 27 runs (4 atoms, 1,170 k-points): 15 to 34 s each on 16 vCPUs (AMD EPYC), summing to 11 min.", "r²SCAN+rVV10 single point, 4 runs (4 atoms, cell with vacuum): from 32 s (117 k-points) to 2.6 min (117 k-points, spin-polarised) on 4 vCPUs (AMD EPYC), summing to 6.2 min.", "r²SCAN+rVV10 relaxation in a fixed cell, 11 runs (4 atoms, 117 k-points, cell with vacuum): from 25 s (2 steps) to 3.5 min (spin-polarised, 3 steps) on 16 vCPUs (AMD EPYC), summing to 19 min.", "r²SCAN+rVV10 single point with band energies (4 atoms, 120 k-points, bands at 120 k-points, cell with vacuum): 18 s on 16 vCPUs (AMD EPYC).", "Together these used 8.6 vCPU-hours."]}}